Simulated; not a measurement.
{"material": "amorphous Si₄₆N₃₃H₂₁ at 2.543 g/cm³", "nominal_atomic_percent": {"H": 21.0, "N": 33.0, "Si": 46.0}, "how_its_cells_were_made": "Learned potentials (NEPs) cooled 6 melts of about 117 atoms (starting temperature 3400 to 4000 K) at 7.5 to 31 K/ps, at the stated density. Of several coolings of each, the amorphous one of lowest energy was annealed by the learned potential PET-MAD. The amorphous ones were 5 from NEP89 and 1 from the NEP fitted to PBEsol. VASP, in r²SCAN+rVV10 without spin, then relaxed each glass's atoms at 0 K. Springs hindered gas molecules from forming while it was hot. The density is an input. So fast a quench leaves far more dangling bonds than a real film has, and the composition may really crystallise or unmix.", "cell": "Number 4 of 6. One cell's values scatter about the glass's.", "atoms_in_the_cell": {"H": 25, "N": 39, "Si": 55}, "structure": {"method": "A learned potential's quench, last relaxed in r²SCAN+rVV10 by our DFT code.", "cubic_cell_side_angstrom": 11.138, "positions_angstrom": {"H": [[4.37, 6.11, 3.09], [4.41, 5.33, 1.42], [9.99, 1.66, 7.63], [4.88, 10.86, 6.03], [0.51, 10.44, 8.1], [7.02, 8.32, 2.89], [7.77, 9.29, 4.94], [9.19, 8.8, 7.23], [8.6, 7.4, 2.43], [8.58, 7.11, 5.25], [8.28, 4.6, 10.25], [10.02, 6.37, 3.52], [7.56, 7.61, 6.8], [9.56, 4.92, 6.23], [1.43, 2.48, 1.56], [10.0, 10.4, 1.51], [0.34, 5.55, 7.01], [1.7, 7.27, 6.16], [7.52, 5.5, 3.57], [11.11, 2.17, 11.11], [4.5, 3.44, 0.58], [7.59, 4.16, 5.14], [5.96, 1.0, 2.64], [5.63, 9.26, 4.59], [8.09, 2.38, 9.95]], "N": [[10.84, 1.02, 3.22], [10.36, 3.57, 2.65], [3.07, 11.01, 7.9], [3.69, 5.8, 7.59], [4.15, 6.18, 10.21], [3.74, 2.04, 9.6], [8.21, 10.94, 10.3], [5.66, 1.49, 7.76], [3.61, 1.78, 4.91], [6.47, 9.5, 0.6], [1.68, 4.9, 2.68], [1.11, 3.14, 4.6], [5.09, 6.78, 5.39], [9.09, 8.56, 0.19], [7.91, 3.54, 7.62], [7.0, 10.35, 7.22], [5.79, 3.78, 9.45], [5.38, 3.99, 3.89], [3.18, 4.79, 5.07], [0.95, 1.02, 6.23], [5.16, 10.53, 9.53], [6.23, 6.2, 8.28], [2.59, 3.12, 7.11], [7.62, 2.97, 2.86], [6.06, 1.35, 0.02], [9.68, 2.52, 5.31], [6.46, 1.56, 5.11], [1.99, 4.48, 9.35], [0.54, 4.8, 0.46], [4.75, 8.53, 7.63], [8.31, 0.13, 3.36], [10.37, 3.67, 9.22], [9.4, 10.99, 5.97], [5.22, 3.74, 6.5], [9.07, 6.17, 8.49], [10.17, 8.98, 4.22], [8.93, 1.63, 1.06], [7.27, 8.54, 9.19], [1.16, 1.72, 8.88]], "Si": [[5.03, 2.66, 10.58], [2.88, 5.97, 9.08], [4.53, 8.26, 4.51], [3.63, 4.39, 6.67], [3.14, 9.28, 7.47], [8.74, 5.24, 0.59], [1.55, 5.97, 1.33], [6.57, 5.85, 0.89], [5.41, 10.79, 0.11], [7.76, 9.33, 10.66], [1.44, 9.1, 11.02], [3.96, 8.28, 2.19], [8.91, 4.44, 8.74], [9.54, 0.47, 2.2], [0.72, 3.75, 1.8], [2.63, 9.42, 5.16], [8.93, 3.21, 1.78], [6.18, 8.15, 1.67], [3.2, 0.32, 3.95], [6.09, 0.46, 6.43], [5.7, 5.5, 9.82], [6.16, 3.16, 7.84], [1.17, 0.16, 2.76], [10.76, 2.57, 3.98], [2.09, 2.24, 5.69], [0.65, 7.94, 1.75], [8.73, 10.22, 7.35], [0.72, 9.2, 3.7], [1.63, 4.77, 4.36], [5.0, 6.85, 7.17], [8.67, 3.75, 6.02], [0.38, 4.83, 9.9], [2.4, 2.88, 8.81], [10.81, 1.97, 9.67], [6.7, 4.43, 2.89], [10.33, 1.24, 6.26], [7.77, 1.32, 10.93], [3.67, 6.4, 0.72], [8.91, 10.14, 4.56], [4.58, 5.44, 4.37], [7.11, 1.38, 3.49], [0.6, 6.34, 5.77], [5.12, 2.72, 5.06], [3.72, 10.59, 1.71], [10.64, 6.88, 9.06], [9.66, 10.95, 9.34], [1.73, 7.97, 8.93], [9.92, 7.31, 4.68], [1.85, 0.19, 0.53], [1.44, 0.43, 7.8], [10.42, 8.85, 10.21], [7.65, 7.15, 8.2], [9.57, 7.37, 1.31], [4.38, 0.71, 8.69], [6.01, 9.48, 8.41]]}}, "density": {"method": "It's an input.", "g_per_cm3": 2.54}, "pressure": {"method": "The static pressure at that density, in r²SCAN+rVV10 by our DFT code.", "known_error": "It was within 1.5 GPa of VASP's in 19 films. It depends on the quench, and isn't a prediction of a deposited film's stress.", "gpa": 2.5}, "thermal_conductivity": {"method": "Calculated by the harmonic theory of Allen and Feldman, in r²SCAN+rVV10 without spin, by our plane-wave PAW DFT code. That relaxed the cell's atoms again at its volume, to 0.003 eV/Å, and found its force constants by perturbation theory, at 500 eV and the k-point (¼, ¼, ¼). They were interpolated to 4×4×4 wavevectors. The long-ranged forces of the Born charges are left out in this cell, where the filled and empty levels at that k-point, which may be a defect's, lie within 0.5 eV, and the levels there are smeared by 0.05 eV. A mode's diffusivity sums its couplings to the others by the heat flux, and we gave that sum's delta function a Gaussian's standard deviation of 1.5 meV, which is four spacings of the lower half of the modes. The modes have Bose–Einstein statistics, and the structure is frozen at every temperature. Anharmonicity, the long free paths of sound waves, any electrons' heat and a film's interfaces are left out.", "known_error": "It failed its check, and can read far too low. For 17 films of silicon nitride, silicon and carbon at room temperature, it gave a median 0.7 of the measured value, and 0.4 to 1.0 for eight in ten. It told them apart no better than one constant does. Hydrogenated silicon came out at a third of the measured value, and a bulk diamond-like carbon at under a tenth. Three carbon films read 0.8 to 1.5 at room temperature, and 0.4 to 0.9 at 100 K.", "cautions": ["Some of these results are doubtful; see the notes after them."], "at_300_k_w_per_m_k": 0.894, "along_x_y_and_z_at_300_k_w_per_m_k": [0.893, 0.947, 0.842], "by_temperature_w_per_m_k": {"100 K": 0.405, "150 K": 0.599, "200 K": 0.733, "250 K": 0.826, "300 K": 0.894, "400 K": 0.981, "500 K": 1.03, "600 K": 1.06}, "notes_on_the_results": {"cautions": ["In this cell, halving or doubling the Gaussian changes the value at 100 K by 14%."]}}, "run_times": ["r²SCAN+rVV10 relaxation, perturbation theory and Allen–Feldman sums in our DFT code (119 atoms): 631 s on 16 vCPUs (AMD EPYC)."]}